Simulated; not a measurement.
{"material": "amorphous Si₃₀Sn₂₇Ga₂₃In₂₀ oxide", "nominal_atomic_percent": {"Ga": 8.26, "In": 7.18, "O": 64.09, "Si": 10.77, "Sn": 9.69}, "how_its_cells_were_made": "The learned potential PET-MAD-S 1.6 cooled 6 melts of about 103 atoms (starting temperature 3600 to 4100 K) at 79 to 91 K/ps, with its pressure corrected to DFT's, to 45% of their starting temperature, and then to 300 K in a few ps. VASP, in r²SCAN+rVV10 without spin, then relaxed each glass's atoms and volume at 0 K. Springs kept the hot anions from pairing. So fast a quench leaves more disorder than a real glass has, and the composition may really crystallise or unmix.", "cell": "Number 3 of 6. One cell's values scatter about the glass's.", "atoms_in_the_cell": {"Ga": 9, "In": 7, "O": 66, "Si": 11, "Sn": 10}, "structure": {"method": "A learned potential's quench, last relaxed in r²SCAN+rVV10 by our DFT code.", "cubic_cell_side_angstrom": 10.921, "positions_angstrom": {"Ga": [[8.67, 2.24, 1.09], [6.29, 1.49, 10.13], [3.11, 9.1, 10.47], [6.52, 9.84, 4.48], [5.17, 8.35, 1.96], [1.54, 0.78, 9.27], [1.94, 4.18, 10.45], [2.71, 1.1, 6.1], [10.21, 10.44, 0.65]], "In": [[6.1, 7.67, 6.83], [7.55, 0.26, 7.1], [5.52, 2.13, 5.32], [7.92, 6.61, 4.39], [9.04, 0.74, 3.71], [0.85, 6.47, 4.65], [10.77, 9.79, 6.15]], "O": [[8.88, 5.89, 10.05], [8.05, 4.6, 7.84], [5.52, 3.86, 8.37], [3.15, 10.77, 9.55], [0.25, 4.58, 9.78], [0.99, 2.38, 2.57], [2.73, 5.56, 4.01], [3.0, 10.74, 2.08], [1.89, 2.34, 10.49], [4.92, 6.46, 8.27], [5.44, 5.48, 10.73], [6.95, 0.59, 5.05], [7.07, 2.34, 6.93], [1.1, 7.85, 2.85], [9.04, 4.94, 5.07], [10.22, 2.47, 4.46], [10.74, 6.18, 0.97], [0.77, 5.31, 6.51], [0.39, 10.39, 8.33], [7.52, 10.32, 2.85], [2.57, 9.45, 4.35], [6.3, 0.22, 8.86], [9.3, 10.76, 10.01], [2.93, 4.55, 8.87], [6.59, 7.52, 0.95], [5.62, 9.93, 0.99], [3.47, 2.76, 2.09], [7.33, 7.56, 8.73], [0.91, 0.7, 5.77], [10.65, 2.96, 7.04], [4.95, 9.51, 3.52], [4.89, 3.75, 4.28], [1.24, 8.12, 5.99], [1.61, 8.09, 10.36], [0.4, 4.82, 3.42], [9.4, 0.72, 6.02], [9.0, 9.65, 7.5], [3.75, 4.8, 6.62], [7.37, 8.41, 5.15], [9.5, 6.72, 7.47], [8.22, 2.59, 2.88], [5.37, 6.61, 3.07], [2.99, 9.91, 6.84], [6.32, 5.95, 5.71], [3.75, 0.83, 4.5], [9.88, 7.39, 4.03], [2.41, 5.13, 1.01], [10.38, 9.9, 4.04], [3.59, 8.02, 1.07], [2.2, 2.92, 5.33], [9.96, 8.94, 1.61], [7.52, 2.71, 9.58], [9.85, 0.95, 1.71], [4.79, 1.93, 0.1], [4.65, 8.78, 9.39], [3.95, 7.56, 5.74], [2.02, 1.92, 7.83], [9.49, 3.89, 0.89], [7.37, 0.96, 0.67], [5.6, 1.22, 2.53], [6.1, 3.62, 1.67], [1.03, 10.92, 0.12], [5.85, 9.7, 6.74], [4.39, 1.3, 6.95], [9.84, 8.28, 9.51], [8.06, 5.5, 2.65]], "Si": [[9.88, 9.78, 8.89], [2.78, 8.7, 5.77], [6.5, 0.07, 1.76], [10.51, 8.56, 3.06], [8.91, 7.08, 8.93], [4.38, 4.95, 8.13], [10.09, 5.14, 10.87], [5.0, 2.47, 1.62], [10.61, 1.82, 5.87], [3.56, 10.45, 3.56], [7.07, 3.39, 8.18]], "Sn": [[2.01, 1.34, 1.29], [2.17, 3.71, 3.42], [1.65, 6.99, 1.07], [9.49, 4.07, 3.27], [4.56, 5.66, 4.81], [6.33, 5.55, 1.6], [5.78, 7.26, 10.0], [9.74, 4.83, 6.91], [1.93, 3.8, 7.11], [4.55, 10.5, 8.08]]}}, "density": {"method": "The volume that VASP's r²SCAN+rVV10 gave after the learned potential's quench.", "known_error": "It was 4% from the measured density (root mean square) in 45 oxide glasses and dense films.", "g_per_cm3": 5.08}, "thermal_conductivity": {"method": "Calculated by the harmonic theory of Allen and Feldman, in r²SCAN+rVV10 without spin, by our plane-wave PAW DFT code. That relaxed the cell's atoms again at its volume, to 0.003 eV/Å, and found its force constants by perturbation theory, at 500 eV and Γ. They were interpolated to 4×4×4 wavevectors, with the long-ranged forces of the Born charges. A mode's diffusivity sums its couplings to the others by the heat flux, and we gave that sum's delta function a Gaussian's standard deviation of 1.2 meV, which is four spacings of the lower half of the modes. The modes have Bose–Einstein statistics, and the structure is frozen at every temperature. Anharmonicity, the long free paths of sound waves, any electrons' heat and a film's interfaces are left out.", "known_error": "It usually reads low, and it failed its check on films. For about 55 bulk oxide glasses at room temperature, it gave a median 0.8 of the measured value, and 0.65 to 1.1 for eight in ten. About a quarter of those were measured as diffusivities, which we multiplied by our own heat capacities. For 19 oxide and nitride films the median was 0.8 too, but that range was 0.5 to 1.6, and it predicted the changes between one laboratory's films no better than assuming none. In–Zn and In–Ga–Zn oxides read 0.45 to 0.75, and no oxide of Hf or Zr could be checked. Other temperatures are nearly unchecked, and the cold values can be much lower still, as Si₃N₄'s was at 100 K.", "at_300_k_w_per_m_k": 0.672, "along_x_y_and_z_at_300_k_w_per_m_k": [0.609, 0.741, 0.665], "by_temperature_w_per_m_k": {"100 K": 0.373, "150 K": 0.494, "200 K": 0.575, "250 K": 0.631, "300 K": 0.672, "400 K": 0.723, "500 K": 0.752, "600 K": 0.77}}, "dielectric_response": {"method": "Perturbation theory in r²SCAN+rVV10 by our DFT code, on a shifted 2×2×2 mesh, with the ions' part from the harmonic modes at Γ. One soft mode can dominate that part in a cell.", "known_error": "These weren't themselves checked against measurements. In 356 oxide cells both constants were a median 2% above those of a method in VASP, whose static constant erred by about 25% against measured oxides. That one was 1.6 to 1.8 times too high for five of nine films with much La or Zr, and only 0.4 to 0.6 of the four highest measured constants, those of Nb₂O₅, SrTa₂O₆, LaLuO₃ and a bismuth borate.", "electronic_dielectric_constant": 3.45, "static_dielectric_constant": 10.4, "mean_born_charges_e": {"Ga": 2.95, "In": 3.31, "O": -1.9, "Si": 3.31, "Sn": 3.9}}, "run_times": ["r²SCAN+rVV10 relaxation, perturbation theory with a field and Allen–Feldman sums in our DFT code (103 atoms): 626 s on 16 vCPUs (AMD EPYC)."]}